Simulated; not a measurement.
{"formula": "Sr4PI5", "space_group": "C2/m", "property": "band gap", "method": {"name": "HSE06, without phonons or spin–orbit coupling, but for the values that name the coupling", "program": "dft", "known_error": "In our tests on 150 semiconductors to which it gave 1 to 4 eV, HSE06 missed the measured gap by 0.3 eV on average, and was up to about 1 eV too narrow in ionic ones."}, "notes": ["The change that spin–orbit coupling makes to the gap is from HSE06 made self-consistent with it.", "Coordinates of k are in the reciprocal axes of the conventional cell."], "values": {"band_gap_eV": 2.76, "gap_type": "indirect, but nearly direct", "valence_top_at": "Γ", "conduction_bottom_at": "zone-boundary point k = (0.5, 0.5, 0)", "least_direct_gap_eV": 2.79, "least_direct_gap_at": "zone-boundary point k = (1, 0, 0)", "band_gap_with_spin_orbit_eV": 2.74, "gap_type_with_spin_orbit": "indirect", "least_direct_gap_with_spin_orbit_eV": 2.77}, "structure": {"cell": {"a": 20.077, "b": 4.588, "c": 9.047, "beta": 104.68}, "sites": [["Sr", "4i", 0.1554, 0, 0.0903], ["Sr", "4i", 0.4977, 0, 0.7731], ["P", "2a", 0, 0, 0], ["I", "2c", 0, 0, 0.5], ["I", "4i", 0.3304, 0, 0.1668], ["I", "4i", 0.3293, 0, 0.6502]], "relaxed_in": "r²SCAN+rVV10", "starting_structure": "a calculated one from the Open Quantum Materials Database"}, "ground_state": {"method": "r²SCAN+rVV10", "program": "dft", "energy_above_hull_meV_per_atom": 13, "band_gap_eV": 2.3, "band_gap_with_spin_orbit_eV": 2.29, "magnetic_order": "none"}, "run_times": {"this_property": ["HSE06 single point with band energies, 2 runs (10 atoms): 11 s (10 k-points, bands at 2 k-points) and 45 s (30 k-points, bands at 7 k-points) on 16 vCPUs.", "HSE06+SOC single point with band energies (10 atoms, 10 k-points, bands at 2 k-points): 66 s on 16 vCPUs (AMD EPYC).", "Together these used 33 vCPU-minutes."]}}